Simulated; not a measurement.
{"formula": "La4InGa3", "space_group": "R-3m", "property": "orbital make-up of the electronic states", "method": {"name": "r²SCAN, with Löwdin's projections of the states", "program": "our DFT code", "known_error": "In our tests on 61 crystals, our DFT code and VASP agreed within 0.05 eV on a centre and 1 point on a share nine times in ten, but another choice of orbitals often changes a share by 10 to 60% of itself, and typically moves a centre by 0.1 eV, or by 0.3 for an early metal's d and 0.7 for a metal's p."}, "notes": ["Our DFT code projects the states on free atoms' orbitals, made orthogonal by Löwdin's method, and our own script averages over energy, so counts and shares are approximate.", "A shell's centre is the mean energy of the middle 80% of its filled states, over all its element's atoms, and its marks are the means around their 10% and 90% points. Its count includes its share of the bonds, so a formally empty shell has one too.", "Energies are from the Fermi level, and states are counted down to −12 eV, or −17 for La 5d, In 5s, In 5p, Ga 4s and Ga 4p. A shell may have gaps between its marks, so its centre is a mean and needn't be a level. Weight in a distant band can pull a mark far out, and the centre too.", "Densities of states are of both spins, and are converged to about 5%, except beside narrow peaks and in dips. Those at the Fermi level are averaged over about 0.1 eV, so beside a steep edge they take in its tail.", "The rest of the states lies in shells that aren't named, such as most elements' outer s, or in no orbital, as between the atoms. Most metals' empty p shells aren't projected on, so their neighbours' counts and shares take in part of that weight.", "The d shell of La is wide enough to take in part of the neighbours' states, so its weight in the filled states and at the Fermi level can be too high.", "The f shell of La is empty in the free atom, so its count is mixed in from other states, and its weight in the filled states and at the Fermi level depends much on the projection.", "These states are calculated without spin–orbit coupling, which would split In 5p."], "values": {"filled_shells": {"La 5d": {"electrons_per_atom": 2.2, "centre_eV": -1.86, "lower_mark_eV": -5.7, "upper_mark_eV": -0.3}, "La 4f": {"electrons_per_atom": 0.2, "centre_eV": -0.99, "lower_mark_eV": -3.5, "upper_mark_eV": -0.2}, "In 5s": {"electrons_per_atom": 1.2, "centre_eV": -5.36, "lower_mark_eV": -6.3, "upper_mark_eV": -3.6}, "In 5p": {"electrons_per_atom": 1.8, "centre_eV": -1.51, "lower_mark_eV": -3.9, "upper_mark_eV": -0.4}, "Ga 4s": {"electrons_per_atom": 1.2, "centre_eV": -5.86, "lower_mark_eV": -6.5, "upper_mark_eV": -4.2}, "Ga 4p": {"electrons_per_atom": 1.9, "centre_eV": -1.4, "lower_mark_eV": -3.2, "upper_mark_eV": -0.4}}, "states_at_the_fermi_level_per_eV_per_atom": 0.47, "mean_states_per_eV_per_atom_in_ranges_from_the_fermi_level": {"−1.5 to 0 eV": 0.76, "−0.3 to 0 eV": 0.67, "0 to 0.3 eV": 0.35, "0 to 1.5 eV": 1.09}, "shares_at_the_fermi_level_percent": {"La 5d": 60, "Ga 4p": 22, "La 4f": 7, "In 5p": 5, "Ga 4s": 2, "In 5s": 1, "the rest": 3}, "states_at_the_fermi_level_per_eV_per_atom_of_its_element": {"La 5d": 0.57, "La 4f": 0.067, "In 5s": 0.035, "In 5p": 0.19, "Ga 4s": 0.03, "Ga 4p": 0.27}}, "structure": {"cell": {"a": 5.401, "c": 26.459}, "sites": [["La", "6c", 0, 0, 0.1299], ["La", "6c", 0, 0, 0.3798], ["In", "3a", 0, 0, 0], ["Ga", "3b", 0, 0, 0.5], ["Ga", "6c", 0, 0, 0.2535]], "relaxed_in": "r²SCAN", "starting_structure": "a calculated one from the Alexandria database"}, "ground_state": {"method": "r²SCAN", "program": "our DFT code", "energy_above_hull_meV_per_atom": 64, "magnetic_order": "none"}, "notes_on_the_results": {"notes": ["Within 1.5 eV of the Fermi level the density of states, per eV and atom and averaged over about 0.1 eV, is highest (1.95) at +0.95 eV. Within 1.5 eV of the Fermi level it is lowest (0.30) at +0.30 eV."]}, "run_times": {"this_property": ["Our DFT code, r²SCAN single point with density of states (8 atoms, 8×8×8 k-mesh, 14×14×14 k-mesh for the density of states): 29 s on 16 vCPUs (AMD EPYC)."]}}